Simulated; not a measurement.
{"formula": "TiIr2", "space_group": "Cmmm", "property": "optical response and colour of a metal", "method": {"name": "r²SCAN", "program": "dft", "known_error": "In our tests on 21 metals, its reflectance near 633 nm missed the measured one by 4 percentage points in the median, but by 19 to 28 in copper, TiN and AuAl₂, and in an earlier test by 38 in VN."}, "notes": ["The spectrum is that of independent particles, without local fields or spin–orbit coupling. The free electrons' damping isn't calculated, but taken as 0.1 eV. The transitions between bands are smeared by 0.1 eV, and their lifetimes, which would smooth peaks and dips, are left out.", "A reflectance is a flat surface's at normal incidence, and the colour is that of its mirror reflection in daylight. They and ε are means over polarisations. The film is free-standing and has that mean ε, and the sunlight is AM1.5G. The sphere is far smaller than the wavelength, and a value for a range is a mean over photon energy. The dip is the lowest clear local minimum from 390 to 750 nm, and its place is only rough.", "The lowest plasmon is taken as the first energy at which ε₁ rises through zero with an ε₂ under 2, or under 5 if that zero is sharp. The strongest peak of energy loss can lie far higher. Over 8 eV ε₁ often grazes zero, so the plasmon can be many eV wide, and another zero could have counted. Its energy hasn't been tested against measurement."], "structure": {"cell": {"a": 3.867, "b": 11.888, "c": 3.788}, "sites": [["Ti", "4i", 0, 0.3441, 0], ["Ir", "2a", 0, 0, 0], ["Ir", "2c", 0.5, 0, 0.5], ["Ir", "4j", 0, 0.1658, 0.5]], "relaxed_in": "r²SCAN", "starting_structure": "a guess, made by putting other elements into another crystal's structure, and relaxing or resizing it with learned potentials"}, "values": {"unscreened_plasma_energy_of_free_electrons_eV": 5.21, "least_unscreened_plasma_energy_over_polarisations_eV": 4.06, "polarisation_of_plasmon_and_onset": "along a", "lowest_plasmon_eV": 13.03, "interband_onset_eV": null, "reflectance_percent": {"450 nm": 62, "550 nm": 59, "633 nm": 57, "650 nm": 56}, "permittivity_at_633_nm": {"ε1": 17, "ε2": 35}, "dip_in_reflectance": {"wavelength_nm": 720, "reflectance_percent": 54}, "interband_ε2": {"0.5 eV": 46, "0.75 eV": 34, "1 eV": 26, "1.25 eV": 26, "1.5 eV": 29, "2 eV": 36, "3 eV": 32, "5 eV": 11}, "colour_CIELAB": {"L*": 81, "a*": 0, "b*": -2, "C*": 2}, "sunlight_absorbed_by_an_opaque_piece_percent": 40, "daylight_through_a_10_nm_film_percent": 11, "width_of_hyperbolic_range_eV": 0.0, "absorption_of_a_small_sphere_in_water_um2_per_um3": {"400 to 700 nm": 6.7, "700 to 1350 nm": 4.0}, "mean_interband_ε2_from_800_to_2500_nm": 30}, "ground_state": {"method": "r²SCAN", "program": "dft", "energy_above_hull_meV_per_atom": 1, "magnetic_order": "none"}, "notes_on_the_results": {"notes": ["The free electrons' plasma energy is 5.21 eV (5.7 along a, 4.1 along b and 5.6 along c). The plasmon is given for light polarised along a, where the crystal conducts best. That polarisation's ε₁ first rises through zero at 1.01 eV, but with an ε₂ of 22 that is too damped to count as a plasmon. The lowest zero that is sharp, or has little loss, is the plasmon at 13.03 eV.", "Up to 8 eV, the mean ε₂ of the transitions between bands has a local peak of 37 at 2.5 eV. For light polarised along a, the ε₂ of the transitions between bands is already over 1 at 0.3 eV, the lowest energy that is looked at, so no onset is given. A clear window, in which it stays under 1 just above the plasmon, is looked for only where the plasmon lies under 5 eV.", "At 633 nm, by axis, ε is 18 + 31i along a, 15 + 52i along b and 18 + 23i along c. Depending on the polarisation, it reflects 56% along a, 65% along b and 51% along c, a contrast of 13 points by the unrounded values.", "The absorption of a small sphere of it in water has no strong, clear peak between 0.5 and 5 eV, but rises to 41 μm² per μm³ by 5 eV. The sphere's plasmon needs ε₁ near −3.5 and a small ε₂.", "From 0.81 eV to 1.18 eV, ε₁ is negative for one polarisation and positive for another, and that is the widest of several such stretches. But to count as hyperbolic it has to be larger in size than ε₂ in both, and no such range is 0.05 eV wide. Within that stretch it comes nearest at 1.05 eV, where ε is 3.7 + 22i along a, 11 + 32i along b and −9.5 + 28i along c."]}, "run_times": {"this_property": ["r²SCAN single point with independent-particle optics (6 atoms, 672 k-points, 58 empty bands): 23 min on 4 vCPUs (AMD EPYC)."]}}